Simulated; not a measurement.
{"formula": "Ga4O3(BO3)2", "space_group": "C2/m", "property": "Bader charges", "method": {"name": "r²SCAN, with Bader's analysis of the density", "program": "our DFT code", "known_error": "In our tests on over 100 crystals, our DFT code's and VASP's mean charges of an element differed by 0.01 e in the median, and by about 0.3 e at most, in perchlorates, where our DFT code's match a calculation with all the electrons."}, "notes": ["Sites are numbered by element in the order of the structure's list, and are given only where an element's atoms differ by 0.05 e or more.", "A Bader charge is not an oxidation state: in a salt it's usually smaller, and in an alloy it also counts how the atoms share the space.", "Our own script averages the atoms' charges, and gives any maximum of the density on a bond between two like atoms of a non-metal or metalloid to those atoms.", "The remaining notes are on the crystal's structure and ground state.", "The gap in r²SCAN is typically 20 to 30% too narrow, by our tests."], "values": {"mean_charges_e": {"Ga": 2.02, "B": 2.42, "O": -1.44}, "charges_of_unlike_sites_e": {"O1": -1.33, "O2": -1.3, "O3": -1.31, "O4": -1.51, "O5": -1.52, "O6": -1.48, "O7": -1.5}, "mean_basin_volumes_Å3": {"Ga": 7.7, "B": 1.8, "O": 14.8}}, "structure": {"cell": {"a": 15.751, "b": 5.639, "c": 11.114, "beta": 133.93}, "sites": [["Ga", "4e", 0.25, 0.25, 0], ["Ga", "4f", 0.25, 0.25, 0.5], ["Ga", "4i", 0.0034, 0, 0.2655], ["Ga", "4i", 0.1314, 0, 0.1353], ["B", "4i", 0.2901, 0, 0.79], ["B", "4i", 0.4971, 0, 0.2983], ["O", "4i", 0.0038, 0, 0.9008], ["O", "4i", 0.1558, 0, 0.8711], ["O", "4i", 0.211, 0, 0.3665], ["O", "4i", 0.2737, 0, 0.6497], ["O", "4i", 0.3762, 0, 0.1646], ["O", "8j", 0.0629, 0.291, 0.3708], ["O", "8j", 0.2004, 0.2851, 0.1397]], "relaxed_in": "r²SCAN", "starting_structure": "a calculated one from the Alexandria database"}, "ground_state": {"method": "r²SCAN", "program": "our DFT code", "energy_above_hull_meV_per_atom": 76, "magnetic_order": "none"}, "notes_on_the_results": {"notes": ["The basins leave out 6% of the cell, where the density is under 0.001 electrons per bohr³.", "The remaining notes are on the crystal's structure and ground state.", "Another structure of this formula, one from the Materials Project in space group Cm, lies 45 meV per atom below the crystal."]}, "run_times": {"this_property": ["Our DFT code, r²SCAN single point with Bader charges (30 atoms, 144 k-points): 22 s on 16 vCPUs (AMD EPYC)."]}}